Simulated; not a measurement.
{"material": "amorphous WO₃", "defect": "interstitial H", "method": "These results are calculated by density functional theory, in the hybrid HSE06 unless a key names another functional. The film is modelled by 6 periodic cells, with no surface, which were chosen from 7 for a low energy and a wide gap. First the learned potential PET-MAD-S 1.6 quenched them from the melt at about 70 K/ps, with springs to keep hot anions from pairing. r²SCAN then aged each by keeping whichever of over 100 local disturbances lowered it, and r²SCAN+rVV10 relaxed it to zero stress. Plain r²SCAN then relaxed its atoms once more. Each site is a random hollow of a cell. The film only relaxes about the defect, and isn't melted or annealed with it, so an impurity that was there during growth may be bonded otherwise. The search can move the defect by a bond or more, and to another place at each charge. Our plane-wave PAW DFT code relaxed each charge at fixed volume and spin, first in r²SCAN (500 eV) from distorted starts and from the neighbouring charges' structures, and then in HSE06 (450 eV) from the best of those, at Γ. Spin–orbit coupling and zero-point motion are left out. Charged cells have Kumagai and Oba's correction, and vertical levels that of Gake et al., both in our own code, with the film's dielectric constants from perturbation theory in r²SCAN, at Γ in one to three of its cells. A carrier that is trapped away from the defect gets a point charge of its own, even in a neutral cell. Where such a neutral has one pair and no spin, the defect's point charge is shifted by the dipole of the ions' moves. With a distant carrier the correction is rough, and can be off by more than the error stated below.", "known_error": "In our tests, mostly on vacancies, H and main-group guests in oxides and nitrides, a site's thermodynamic level in HSE06 moved by 0.05 eV in VASP at the same structures (root mean square), by 0.2 in a cell four times as large, and by 0.2 with 60% more starts, which moved a mean of six sites by 0.1. Most hardly moved, and a few by 1 eV or more. Those starts moved HSE06's vertical levels by 0.4 eV, and formation energies in both HSE06 and r²SCAN by 0.2, apart from two sites in Si₃N₄. Where we compared them, HSE06's gaps of such cells lay from about 1.5 eV under measured ones (SiO₂ and AlN) to about 1 over (Nb₂O₅), so whether a level near an edge is in a real film's gap isn't settled.", "check_against_measurements": "In HSE06, eleven vertical levels in amorphous oxides were 0.9 eV from measured absorption, photoemission and detrapping energies (root mean square), which misses our bar of 0.6, though an absorption also has the attraction that these leave out. The error in a change was 1.2 eV, against 2.1 for predicting none. HSE06's thermodynamic levels in two silicate glasses failed against redox potentials in melts: under 80% of pairs were in order, and changes were worse than predicting none. A melt compensates each charge and these cells don't, and the errors follow the defect's charge, by about 1 eV for each unit.", "definitions": "A level is the Fermi level at which two relaxed charges are equal in energy, whatever barrier lies between them. A vertical level keeps the atoms of its first charge, and has no attraction between electron and hole. Each method's edges are its own highest filled and lowest empty levels of the same cell with nothing added. They can be tail states, and they and the film's own traps can lie on the miscoordinated atoms that a fast quench leaves. U is the level at which a charge gains an electron less that at which it loses one. It is given only at sites where every carrier is on or beside the defect, so its mean needn't be the difference of the mean levels. A carrier counts as spread if under about half of it lies in a sphere of 15 atoms' volume. So small a cell can't hold a shallow, hydrogen-like state. A state with no unpaired electron is spin-restricted. Each method has its own state of each charge, which is the lowest that it found before any correction, except that one with a spread carrier has to be 0.7 eV lower to count, and one with a carrier trapped elsewhere 0.5 eV. Charges that weren't tried can be lower, as the film itself can trap further carriers. A bond is any contact within 0.45 Å of the covalent radii's sum that no third atom bridges at over 80°. But two cations, or two anions, that have two N or O neighbours in common count as bonded only if they share a filled orbital near the gap. Formation energies have the Fermi level at the method's own valence edge, and exchange atoms with H₂ molecules. They leave out what the glass itself gained, where undoing the defect shows a gain. An atom's spin or share is that in its Voronoi cell. Where a state lists contacts between the film's cations, two that have an N or O neighbour in common appear only if they share a filled orbital near the gap. A real bond can be missing from that list.", "charges_tried": ["+1", "0", "−1"], "site": "2 of 6", "place_angstrom": [1.79, 5.69, 0.5], "the_host_cells_atoms_by_number_of_bonds_in_r2scan": {"O": {"1": 19, "2": 58, "3": 4}, "W": {"5": 15, "6": 12}}, "structure_before_relaxing_made_from_the_r2scan_host": {"lattice_angstrom": [[9.794, -2.125, -1.981], [-2.135, 13.825, -0.435], [-2.049, -0.356, 15.87]], "positions_angstrom": {"O1": [0.78, 3.39, 9.56], "O2": [3.49, 8.09, 4.12], "O3": [7.04, 2.74, 9.49], "O4": [1.78, 6.83, 13.03], "O5": [-0.27, 7.88, 4.5], "O6": [2.2, 2.24, 11.39], "O7": [0.36, 8.74, 12.01], "O8": [5.17, 2.15, 13.73], "O9": [0.74, 8.05, 9.53], "O10": [2.7, 1.98, 8.86], "O11": [0.16, 4.12, 12.23], "O12": [7.6, 4.04, 3.63], "O13": [1.6, 5.73, 10.34], "O14": [3.06, 12.86, 13.17], "O15": [6.7, 0.85, 7.59], "O16": [-3.79, 3.27, 6.78], "O17": [1.76, 8.35, 6.34], "O18": [1.14, 0.55, 2.62], "O19": [4.11, 7.85, 7.88], "O20": [4.82, 11.45, 7.98], "O21": [-0.67, 11.83, 12.25], "O22": [6.52, 8.84, 3.23], "O23": [2.65, 3.65, 4.34], "O24": [5.3, 9.58, 9.91], "O25": [6.31, 9.47, 0.43], "O26": [5.66, 7.58, 5.26], "O27": [7.62, 1.53, 2.69], "O28": [-0.51, 7.17, 7.31], "O29": [4.57, 9.78, -1.5], "O30": [6.61, 11.49, 11.21], "O31": [6.63, 1.05, 11.46], "O32": [2.16, 10.66, 11.9], "O33": [4.09, 12.03, 10.43], "O34": [2.71, 9.66, 9.32], "O35": [6.29, 10.6, 5.08], "O36": [6.04, -1.4, 5.83], "O37": [7.24, 10.96, 8.69], "O38": [0.91, 2.49, 6.71], "O39": [-0.95, 12.37, 6.04], "O40": [4.49, 6.76, 13.22], "O41": [4.12, 0.53, 11.91], "O42": [4.49, 6.75, 10.45], "O43": [-1.43, 12.28, 0.73], "O44": [1.27, 5.13, 7.83], "O45": [3.73, 10.32, 1.22], "O46": [3.11, 4.63, 12.0], "O47": [-1.84, 11.45, 8.54], "O48": [4.05, 9.77, 6.14], "O49": [-1.33, 9.64, 6.51], "O50": [4.67, 7.76, 1.75], "O51": [3.35, -2.22, 14.69], "O52": [6.8, 6.34, 3.0], "O53": [5.23, 2.81, 2.49], "O54": [-1.17, 12.67, 15.07], "O55": [3.34, 6.13, 5.99], "O56": [4.64, 10.45, 12.72], "O57": [8.07, -0.23, 9.7], "O58": [1.12, 7.19, -2.17], "O59": [-1.34, 3.92, 7.62], "O60": [4.84, 0.87, 9.53], "O61": [8.77, 12.58, -2.27], "O62": [6.22, 11.8, -0.82], "O63": [7.95, -0.48, 4.18], "O64": [2.14, -0.45, 10.26], "O65": [5.45, 3.62, 5.12], "O66": [0.21, 10.73, 9.99], "O67": [8.89, 9.77, 1.45], "O68": [9.02, -2.04, 2.27], "O69": [4.41, 5.65, 3.75], "O70": [6.64, -0.77, 1.62], "O71": [-0.5, 9.56, 14.3], "O72": [-0.48, 2.97, 0.3], "O73": [-2.44, 10.33, 10.89], "O74": [-2.66, 11.1, 14.05], "O75": [-1.06, 5.86, 9.65], "O76": [9.3, 0.35, 1.03], "O77": [1.97, 3.11, 1.66], "O78": [3.4, 3.76, 6.96], "O79": [1.06, 7.68, 15.47], "O80": [2.87, 8.23, 11.2], "O81": [6.25, 12.9, 6.28], "W82": [-1.37, 7.89, 5.78], "W83": [4.08, 8.39, 9.59], "W84": [7.8, 10.71, 0.57], "W85": [3.86, 4.46, 5.2], "W86": [0.3, 6.44, 8.84], "W87": [5.02, 11.34, 6.17], "W88": [3.14, 0.95, 10.46], "W89": [7.45, 0.43, 5.83], "W90": [0.37, 7.89, 13.74], "W91": [-0.54, 11.38, 13.96], "W92": [6.66, 1.11, 9.43], "W93": [7.64, 9.24, 4.65], "W94": [8.11, -0.36, 2.34], "W95": [3.12, 11.07, 13.69], "W96": [0.65, 2.07, 1.54], "W97": [-1.53, 11.64, 10.33], "W98": [1.44, 4.02, 11.14], "W99": [1.84, 3.31, 7.85], "W100": [6.46, 2.58, 3.63], "W101": [1.38, 9.58, 10.7], "W102": [4.5, 9.05, 0.44], "W103": [3.37, 8.0, 5.96], "W104": [5.62, 11.82, 9.71], "W105": [3.34, 6.47, 12.02], "W106": [5.26, 7.28, 3.53], "W107": [-3.26, 12.57, 14.91], "W108": [5.8, 0.74, 13.03], "H109": [1.79, 5.69, 0.5]}}, "gap_in_hse06_ev": 3.94, "gap_in_r2scan_ev": 2.89, "levels": [{"charges": "+1/0", "above_valence_edge_in_hse06_ev": 3.46, "below_conduction_edge_in_hse06_ev": 0.48, "above_valence_edge_in_r2scan_ev": 2.7, "notes_on_hse06": ["Here a carrier lies mainly on the film's atoms beyond the defect's first neighbours at charge 0, in a trap that the film has anyway or that the defect made."]}, {"charges": "0/−1", "above_valence_edge_in_hse06_ev": 3.63, "below_conduction_edge_in_hse06_ev": 0.31, "above_valence_edge_in_r2scan_ev": 2.88, "notes_on_hse06": ["Here a carrier lies mainly on the film's atoms beyond the defect's first neighbours at charge 0 and −1, in a trap that the film has anyway or that the defect made."]}], "states_in_hse06": [{"charge": "+1", "unpaired_electrons": 0, "carriers": "on or beside the defect", "lowest_of_the_charges_tried_at_fermi_levels": "below 3.46 eV", "formation_energy_in_hse06_ev": -3.72, "formation_energy_in_r2scan_ev": -2.95, "correction_included_in_hse06_ev": 0.05, "bonds_of_the_added_H": "O at 1.00 Å", "unpaired_electrons_tried_in_either_method": [0], "starts": {"HSE06": 1, "r²SCAN": 18}, "largest_force_ev_per_angstrom": 0.032, "relaxed_positions_of_atoms_that_moved_over_0.15_angstrom": {"O17": [1.85, 8.13, 6.37], "O23": [2.61, 3.77, 4.17], "O38": [0.8, 2.41, 6.79], "O53": [5.16, 2.89, 2.6], "O55": [3.67, 6.08, 6.11], "O77": [1.89, 3.15, 1.79], "O78": [3.23, 3.67, 6.74], "H109": [2.46, 3.6, 3.2]}}, {"charge": "0", "unpaired_electrons": 1, "carriers": "some trapped elsewhere in the film", "lowest_of_the_charges_tried_at_fermi_levels": "above 3.46 eV and below 3.63 eV", "formation_energy_in_hse06_ev": -0.26, "formation_energy_in_r2scan_ev": -0.25, "correction_included_in_hse06_ev": 0.04, "bonds_of_the_added_H": "O at 1.00 Å", "atoms_with_most_spin": [{"atom": "W92", "spin": 0.56, "from_the_added_atom_angstrom": 8.0, "bonds": "O at 1.67, O at 1.91, O at 1.96, O at 1.99, O at 2.01 Å"}], "unpaired_electrons_tried_in_either_method": [1], "starts": {"HSE06": 4, "r²SCAN": 37}, "largest_force_ev_per_angstrom": 0.032, "relaxed_positions_of_atoms_that_moved_over_0.15_angstrom": {"O16": [-3.96, 3.31, 6.74], "O17": [1.88, 8.15, 6.36], "O20": [4.94, 11.37, 7.92], "O23": [2.59, 3.82, 4.15], "O38": [0.71, 2.41, 6.78], "O53": [5.2, 2.93, 2.6], "O55": [3.7, 6.09, 6.1], "O59": [-1.57, 3.97, 7.5], "O63": [7.76, -0.47, 4.13], "O65": [5.46, 3.73, 5.23], "O77": [1.85, 3.18, 1.79], "O78": [3.17, 3.65, 6.72], "W89": [7.25, 0.48, 5.88], "H109": [2.43, 3.65, 3.18]}}, {"charge": "−1", "unpaired_electrons": 2, "carriers": "some trapped elsewhere in the film", "lowest_of_the_charges_tried_at_fermi_levels": "above 3.63 eV", "formation_energy_in_hse06_ev": 3.37, "formation_energy_in_r2scan_ev": 2.63, "correction_included_in_hse06_ev": 0.04, "bonds_of_the_added_H": "O at 0.99 Å", "atoms_with_most_spin": [{"atom": "W95", "spin": 0.57, "from_the_added_atom_angstrom": 7.0, "bonds": "O at 1.75, O at 1.91, O at 1.95, O at 2.00, O at 2.03, O at 2.07 Å"}, {"atom": "W92", "spin": 0.57, "from_the_added_atom_angstrom": 8.0, "bonds": "O at 1.67, O at 1.91, O at 1.97, O at 1.99, O at 1.99 Å"}], "other_minima": [{"uncorrected_energy_over_this_in_hse06_ev": 0.29, "unpaired_electrons": 0}, {"uncorrected_energy_over_this_in_hse06_ev": 0.39, "unpaired_electrons": 0}], "unpaired_electrons_tried_in_either_method": [0, 2], "starts": {"HSE06": 3, "r²SCAN": 20}, "largest_force_ev_per_angstrom": 0.049, "relaxed_positions_of_atoms_that_moved_over_0.15_angstrom": {"O16": [-3.98, 3.28, 6.71], "O17": [1.91, 8.1, 6.36], "O19": [4.26, 7.93, 7.88], "O20": [4.93, 11.37, 7.92], "O23": [2.62, 3.8, 4.16], "O38": [0.72, 2.44, 6.75], "O53": [5.21, 2.92, 2.6], "O55": [3.77, 6.08, 6.1], "O59": [-1.63, 3.98, 7.44], "O63": [7.76, -0.48, 4.11], "O65": [5.49, 3.7, 5.24], "O78": [3.18, 3.68, 6.7], "O81": [6.18, 12.91, 6.14], "W89": [7.23, 0.47, 5.86], "W103": [3.54, 8.02, 5.94], "H109": [2.47, 3.62, 3.19]}}]}